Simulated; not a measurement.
{"formula": "Li2Ca2P6O18·8H2O", "space_group": "P-1", "property": "band gap under pressure", "method": {"name": "r²SCAN, from cells of slightly less and more volume with the shape and atoms relaxed, at 0 K", "program": "dft", "known_error": "In our tests of r²SCAN on nine mostly stiff crystals without moments, the gap's dE/d ln V was on average 1.0 eV from the measured one and its dE/dP 7 meV per GPa, though a soft crystal's error per GPa can be many times that."}, "notes": ["The remaining notes are on the crystal's structure and ground state.", "The gap in r²SCAN is typically 20 to 30% too narrow, by our tests."], "values": {"gap_slope_with_pressure_meV_per_GPa": 96.3, "gap_slope_with_log_volume_eV": -3.5, "least_direct_gap_slope_with_log_volume_eV": -3.54, "hydrostatic_bulk_modulus_GPa": 36.4}, "structure": {"cell": {"a": 7.218, "b": 7.586, "c": 10.172, "alpha": 85.73, "beta": 74.38, "gamma": 78.58}, "sites": [["Li", "1a", 0, 0, 0], ["Li", "1g", 0, 0.5, 0.5], ["Ca", "2i", 0.172, 0.193, 0.2403], ["H", "2i", 0.068, 0.2607, 0.7907], ["H", "2i", 0.0876, 0.6347, 0.0905], ["H", "2i", 0.1529, 0.3439, 0.9778], ["H", "2i", 0.1749, 0.178, 0.5522], ["H", "2i", 0.2981, 0.2957, 0.5956], ["H", "2i", 0.3064, 0.8613, 0.0921], ["H", "2i", 0.3499, 0.3858, 0.988], ["H", "2i", 0.359, 0.9815, 0.9651], ["P", "2i", 0.2554, 0.8041, 0.4857], ["P", "2i", 0.334, 0.8014, 0.7483], ["P", "2i", 0.4097, 0.5475, 0.2687], ["O", "2i", 0.02, 0.2622, 0.8903], ["O", "2i", 0.0997, 0.7042, 0.5627], ["O", "2i", 0.1214, 0.8561, 0.8148], ["O", "2i", 0.1649, 0.2794, 0.6081], ["O", "2i", 0.2045, 0.9711, 0.4075], ["O", "2i", 0.2146, 0.3886, 0.0413], ["O", "2i", 0.2446, 0.4492, 0.3259], ["O", "2i", 0.2672, 0.9827, 0.0553], ["O", "2i", 0.3765, 0.8487, 0.5867], ["O", "2i", 0.3823, 0.5851, 0.7512], ["O", "2i", 0.4164, 0.6566, 0.1407], ["O", "2i", 0.429, 0.667, 0.388], ["O", "2i", 0.4788, 0.8733, 0.7987]], "relaxed_in": "r²SCAN", "starting_structure": "a measured one from the Crystallography Open Database"}, "ground_state": {"method": "r²SCAN", "program": "dft", "energy_above_hull_meV_per_atom": 28, "band_gap_eV": 6.12, "magnetic_order": "none"}, "notes_on_the_results": {"notes": ["With 2% less and more volume (steps of 0.02 in ln V), and the shape and atoms relaxed, the pressure changes by +0.77 and −0.69 GPa, which is a bulk modulus of 36.4 GPa. Each 1% of volume changes a by 0.26%, b by 0.61% and c by 0.17%, and the angles too.", "The r²SCAN gap changes by +68 meV when squeezed and by −72 meV when stretched, so dE/d ln V is −3.50 eV and dE/dP is 96.3 meV per GPa.", "The least direct gap changes by +69 meV when squeezed and by −73 meV when stretched, so its dE/d ln V is −3.54 eV and its dE/dP is 97.3 meV per GPa."]}, "run_times": {"this_property": ["r²SCAN relaxation in a fixed cell, 11 runs (52 atoms, 75 k-points): from 50 s (6 steps) to 3.3 min (8 steps) on 16 vCPUs, summing to 16 min.", "r²SCAN single point with band energies, 3 runs (52 atoms, 18 k-points, bands at 80 k-points): 22 to 30 s each on 16 vCPUs (AMD EPYC), summing to 79 s.", "Together these used 4.7 vCPU-hours."]}}